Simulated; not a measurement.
{"material": "amorphous Nb₀.₇Ga₀.₃O₂.₂ on GaN", "family": "amorphous insulators on GaN and silicon carbide", "design": {"channel": "GaN", "host": "Nb", "guest": "Ga", "share": 0.3, "nitrogen": 0}, "what": "one periodic stack of amorphous Nb₀.₇Ga₀.₃O₂.₂ and GaN(0001), with two interfaces", "formula": "Ga130Nb24H18N120O84", "method": "Quenched from the melt with the learned potential PET-MAD, and partly relaxed in r²SCAN with the channel's inner planes held. The barriers use this stack's line-up, HSE06 edges for the channel, and dielectric-dependent PBE0 edges for the vibrating glass. The channel is two mirrored halves, whose backs are capped with hydrogen and face each other across a gap.", "check_against_measurements": {"summary": "Barriers for holes were compared with 18 photoemission values from three groups, mostly of simple oxides on GaN. A change of insulator within one group's values was 0.63 eV off, against 1.03 eV for predicting no change, but among the metal oxides alone it was hardly better than predicting no change. Barriers for electrons failed the same check (1.6 eV off, no better than no change), and oxynitrides, the interface's own dipole and the other properties are unchecked.", "properties": {"barrier for holes": {"bar": "missed, with an error in a change of 0.63 eV, where 0.5 was allowed and predicting no change gives 1.03", "least_change_taken_as_resolved": "0.65 eV"}}, "failed": {"barrier for electrons": "an error in a change of 1.63 eV, against a bar of 0.50 and 1.60 for predicting no change"}}, "known_limit": "Against 12 measured cases on GaN and SiC, ten of this method's conduction edges were within about 0.8 eV, as often high as low. MgO's was about 3 eV too low, and that of an oxide of Al and Ti 1.5 eV too high. So a change in the barrier for electrons between insulators was no better than predicting none.", "caveats": ["By our own rule, a cell is partly crystallised if its cations' strongest Bragg peak is over half a perfect crystal's. Glassy ones have 0.15 to 0.4 of it, and some lie between.", "The hybrid's gaps of these glasses can miss those of real films by about 2 eV either way. Silica's is 9.9 eV against a measured 8.9 (Afanas'ev and Stesmans, 2000), and MgO's barriers on GaN are 2.3 eV for holes and 0.1 for electrons, against a measured 1.2 and 2.8 (Supardan and colleagues, 2019)."], "quench_ps": 14.1, "partly_crystallised": false, "strongest_bragg_peak_of_the_cations": 0.299, "barriers_ev": {"electrons": 0.768, "holes": 1.746}, "r2scan_gap_at_one_k_point_ev": 2.061, "largest_force_left_ev_angstrom": 0.065, "structure_from_learned_potential": {"lattice_angstrom": [[9.567, 5.524, 0.0], [-9.567, 5.524, 0.0], [0.0, 0.0, 49.288]], "sites_fractional": [["Ga", 0.9993, 0.4946, 0.5666], ["Ga", 0.1623, 0.8263, 0.5695], ["Ga", 0.9973, 0.9949, 0.5673], ["Ga", 0.1663, 0.3307, 0.5672], ["Ga", 0.3321, 0.6679, 0.5681], ["Ga", 0.3288, 0.1587, 0.5707], ["Ga", 0.5004, 0.4999, 0.5705], ["Ga", 0.6648, 0.8294, 0.5698], ["Ga", 0.5017, 0.9993, 0.5681], ["Ga", 0.6715, 0.3361, 0.5713], ["Ga", 0.8279, 0.6604, 0.5704], ["Ga", 0.8345, 0.1642, 0.5674], ["N", 0.1648, 0.6637, 0.555], ["N", 0.3307, 0.9942, 0.5569], ["N", 0.1669, 0.1622, 0.5557], ["N", 0.3329, 0.5002, 0.5564], ["N", 0.4991, 0.8323, 0.5554], ["N", 0.4993, 0.3289, 0.5586], ["N", 0.6632, 0.6629, 0.556], ["N", 0.8307, 0.996, 0.5554], ["N", 0.6682, 0.1689, 0.5565], ["N", 0.8336, 0.4971, 0.5559], ["N", 0.9964, 0.8273, 0.5568], ["N", 0.9999, 0.3289, 0.5547], ["Ga", 0.167, 0.6668, 0.516], ["Ga", 0.3328, 0.9991, 0.517], ["Ga", 0.1672, 0.1659, 0.5163], ["Ga", 0.334, 0.5006, 0.5167], ["Ga", 0.5003, 0.8332, 0.5164], ["Ga", 0.5002, 0.3328, 0.5178], ["Ga", 0.6661, 0.6662, 0.5169], ["Ga", 0.8323, 0.9989, 0.5162], ["Ga", 0.6669, 0.1677, 0.5167], ["Ga", 0.8327, 0.4996, 0.5166], ["Ga", 0.9992, 0.8316, 0.5169], ["Ga", 0.0, 0.3327, 0.5157], ["N", 0.0, 0.5, 0.5036], ["N", 0.1667, 0.8333, 0.5036], ["N", 0.0, 0.0, 0.5036], ["N", 0.1667, 0.3333, 0.5036], ["N", 0.3333, 0.6667, 0.5036], ["N", 0.3333, 0.1667, 0.5036], ["N", 0.5, 0.5, 0.5036], ["N", 0.6667, 0.8333, 0.5036], ["N", 0.5, 0.0, 0.5036], ["N", 0.6667, 0.3333, 0.5036], ["N", 0.8333, 0.6667, 0.5036], ["N", 0.8333, 0.1667, 0.5036], ["Ga", 0.0, 0.5, 0.4639], ["Ga", 0.1667, 0.8333, 0.4639], ["Ga", 0.0, 0.0, 0.4639], ["Ga", 0.1667, 0.3333, 0.4639], ["Ga", 0.3333, 0.6667, 0.4639], ["Ga", 0.3333, 0.1667, 0.4639], ["Ga", 0.5, 0.5, 0.4639], ["Ga", 0.6667, 0.8333, 0.4639], ["Ga", 0.5, 0.0, 0.4639], ["Ga", 0.6667, 0.3333, 0.4639], ["Ga", 0.8333, 0.6667, 0.4639], ["Ga", 0.8333, 0.1667, 0.4639], ["N", 0.1667, 0.6667, 0.4509], ["N", 0.3333, 1.0, 0.4509], ["N", 0.1667, 0.1667, 0.4509], ["N", 0.3333, 0.5, 0.4509], ["N", 0.5, 0.8333, 0.4509], ["N", 0.5, 0.3333, 0.4509], ["N", 0.6667, 0.6667, 0.4509], ["N", 0.8333, 1.0, 0.4509], ["N", 0.6667, 0.1667, 0.4509], ["N", 0.8333, 0.5, 0.4509], ["N", 0.0, 0.8333, 0.4509], ["N", 1.0, 0.3333, 0.4509], ["Ga", 0.1667, 0.6667, 0.4112], ["Ga", 0.3333, 1.0, 0.4112], ["Ga", 0.1667, 0.1667, 0.4112], ["Ga", 0.3333, 0.5, 0.4112], ["Ga", 0.5, 0.8333, 0.4112], ["Ga", 0.5, 0.3333, 0.4112], ["Ga", 0.6667, 0.6667, 0.4112], ["Ga", 0.8333, 1.0, 0.4112], ["Ga", 0.6667, 0.1667, 0.4112], ["Ga", 0.8333, 0.5, 0.4112], ["Ga", 0.0, 0.8333, 0.4112], ["Ga", 1.0, 0.3333, 0.4112], ["N", 0.0, 0.5, 0.3982], ["N", 0.1667, 0.8333, 0.3982], ["N", 0.0, 0.0, 0.3982], ["N", 0.1667, 0.3333, 0.3982], ["N", 0.3333, 0.6667, 0.3982], ["N", 0.3333, 0.1667, 0.3982], ["N", 0.5, 0.5, 0.3982], ["N", 0.6667, 0.8333, 0.3982], ["N", 0.5, 0.0, 0.3982], ["N", 0.6667, 0.3333, 0.3982], ["N", 0.8333, 0.6667, 0.3982], ["N", 0.8333, 0.1667, 0.3982], ["Ga", 0.0, 0.5, 0.3585], ["Ga", 0.1667, 0.8333, 0.3585], ["Ga", 0.0, 0.0, 0.3585], ["Ga", 0.1667, 0.3333, 0.3585], ["Ga", 0.3333, 0.6667, 0.3585], ["Ga", 0.3333, 0.1667, 0.3585], ["Ga", 0.5, 0.5, 0.3585], ["Ga", 0.6667, 0.8333, 0.3585], ["Ga", 0.5, 0.0, 0.3585], ["Ga", 0.6667, 0.3333, 0.3585], ["Ga", 0.8333, 0.6667, 0.3585], ["Ga", 0.8333, 0.1667, 0.3585], ["N", 0.1667, 0.6667, 0.3455], ["N", 0.3333, 1.0, 0.3455], ["N", 0.1667, 0.1667, 0.3455], ["N", 0.3333, 0.5, 0.3455], ["N", 0.5, 0.8333, 0.3455], ["N", 0.5, 0.3333, 0.3455], ["N", 0.6667, 0.6667, 0.3455], ["N", 0.8333, 1.0, 0.3455], ["N", 0.6667, 0.1667, 0.3455], ["N", 0.8333, 0.5, 0.3455], ["N", 0.0, 0.8333, 0.3455], ["N", 1.0, 0.3333, 0.3455], ["H", 0.3333, 1.0, 0.3248], ["H", 0.1667, 0.1667, 0.3248], ["H", 0.3333, 0.5, 0.3248], ["H", 0.5, 0.8333, 0.3248], ["H", 0.6667, 0.6667, 0.3248], ["H", 0.6667, 0.1667, 0.3248], ["H", 0.8333, 0.5, 0.3248], ["H", 0.0, 0.8333, 0.3248], ["H", 1.0, 0.3333, 0.3248], ["Ga", 0.0055, 0.5062, 0.9994], ["Ga", 0.1709, 0.8421, 0.9982], ["Ga", 0.0037, 0.001, 0.0], ["Ga", 0.1766, 0.3371, 0.9976], ["Ga", 0.3414, 0.6763, 0.9979], ["Ga", 0.3421, 0.1689, 0.0017], ["Ga", 0.5075, 0.5047, 0.0007], ["Ga", 0.6715, 0.8399, 0.0], ["Ga", 0.5081, 0.0051, 0.0019], ["Ga", 0.6693, 0.335, 0.0013], ["Ga", 0.8345, 0.6703, 0.9999], ["Ga", 0.8389, 0.174, 0.0017], ["N", 0.1717, 0.6733, 0.0111], ["N", 0.3391, 0.0021, 0.0137], ["N", 0.1721, 0.1691, 0.0122], ["N", 0.3384, 0.5064, 0.0115], ["N", 0.5048, 0.8363, 0.0137], ["N", 0.5057, 0.3378, 0.0142], ["N", 0.6697, 0.6727, 0.0133], ["N", 0.8386, 0.0063, 0.0136], ["N", 0.6733, 0.1722, 0.0144], ["N", 0.8377, 0.5043, 0.0127], ["N", 0.0005, 0.8344, 0.013], ["N", 0.0109, 0.3404, 0.0118], ["Ga", 0.168, 0.6682, 0.0516], ["Ga", 0.3336, 0.9996, 0.0529], ["Ga", 0.1669, 0.1671, 0.0522], ["Ga", 0.3338, 0.5012, 0.0517], ["Ga", 0.5005, 0.833, 0.0527], ["Ga", 0.5009, 0.334, 0.0533], ["Ga", 0.6672, 0.6678, 0.0527], ["Ga", 0.8337, 0.0003, 0.0527], ["Ga", 0.6673, 0.1671, 0.0534], ["Ga", 0.8342, 0.5009, 0.0524], ["Ga", 0.0001, 0.8334, 0.0523], ["Ga", 0.0023, 0.3347, 0.0521], ["N", 0.0, 0.5, 0.0657], ["N", 0.1667, 0.8333, 0.0657], ["N", 0.0, 0.0, 0.0657], ["N", 0.1667, 0.3333, 0.0657], ["N", 0.3333, 0.6667, 0.0657], ["N", 0.3333, 0.1667, 0.0657], ["N", 0.5, 0.5, 0.0657], ["N", 0.6667, 0.8333, 0.0657], ["N", 0.5, 0.0, 0.0657], ["N", 0.6667, 0.3333, 0.0657], ["N", 0.8333, 0.6667, 0.0657], ["N", 0.8333, 0.1667, 0.0657], ["Ga", 0.0, 0.5, 0.1054], ["Ga", 0.1667, 0.8333, 0.1054], ["Ga", 0.0, 0.0, 0.1054], ["Ga", 0.1667, 0.3333, 0.1054], ["Ga", 0.3333, 0.6667, 0.1054], ["Ga", 0.3333, 0.1667, 0.1054], ["Ga", 0.5, 0.5, 0.1054], ["Ga", 0.6667, 0.8333, 0.1054], ["Ga", 0.5, 0.0, 0.1054], ["Ga", 0.6667, 0.3333, 0.1054], ["Ga", 0.8333, 0.6667, 0.1054], ["Ga", 0.8333, 0.1667, 0.1054], ["N", 0.1667, 0.6667, 0.1184], ["N", 0.3333, 1.0, 0.1184], ["N", 0.1667, 0.1667, 0.1184], ["N", 0.3333, 0.5, 0.1184], ["N", 0.5, 0.8333, 0.1184], ["N", 0.5, 0.3333, 0.1184], ["N", 0.6667, 0.6667, 0.1184], ["N", 0.8333, 1.0, 0.1184], ["N", 0.6667, 0.1667, 0.1184], ["N", 0.8333, 0.5, 0.1184], ["N", 0.0, 0.8333, 0.1184], ["N", 1.0, 0.3333, 0.1184], ["Ga", 0.1667, 0.6667, 0.1581], ["Ga", 0.3333, 1.0, 0.1581], ["Ga", 0.1667, 0.1667, 0.1581], ["Ga", 0.3333, 0.5, 0.1581], ["Ga", 0.5, 0.8333, 0.1581], ["Ga", 0.5, 0.3333, 0.1581], ["Ga", 0.6667, 0.6667, 0.1581], ["Ga", 0.8333, 1.0, 0.1581], ["Ga", 0.6667, 0.1667, 0.1581], ["Ga", 0.8333, 0.5, 0.1581], ["Ga", 0.0, 0.8333, 0.1581], ["Ga", 1.0, 0.3333, 0.1581], ["N", 0.0, 0.5, 0.1711], ["N", 0.1667, 0.8333, 0.1711], ["N", 0.0, 0.0, 0.1711], ["N", 0.1667, 0.3333, 0.1711], ["N", 0.3333, 0.6667, 0.1711], ["N", 0.3333, 0.1667, 0.1711], ["N", 0.5, 0.5, 0.1711], ["N", 0.6667, 0.8333, 0.1711], ["N", 0.5, 0.0, 0.1711], ["N", 0.6667, 0.3333, 0.1711], ["N", 0.8333, 0.6667, 0.1711], ["N", 0.8333, 0.1667, 0.1711], ["Ga", 0.0, 0.5, 0.2108], ["Ga", 0.1667, 0.8333, 0.2108], ["Ga", 0.0, 0.0, 0.2108], ["Ga", 0.1667, 0.3333, 0.2108], ["Ga", 0.3333, 0.6667, 0.2108], ["Ga", 0.3333, 0.1667, 0.2108], ["Ga", 0.5, 0.5, 0.2108], ["Ga", 0.6667, 0.8333, 0.2108], ["Ga", 0.5, 0.0, 0.2108], ["Ga", 0.6667, 0.3333, 0.2108], ["Ga", 0.8333, 0.6667, 0.2108], ["Ga", 0.8333, 0.1667, 0.2108], ["N", 0.1667, 0.6667, 0.2238], ["N", 0.3333, 1.0, 0.2238], ["N", 0.1667, 0.1667, 0.2238], ["N", 0.3333, 0.5, 0.2238], ["N", 0.5, 0.8333, 0.2238], ["N", 0.5, 0.3333, 0.2238], ["N", 0.6667, 0.6667, 0.2238], ["N", 0.8333, 1.0, 0.2238], ["N", 0.6667, 0.1667, 0.2238], ["N", 0.8333, 0.5, 0.2238], ["N", 0.0, 0.8333, 0.2238], ["N", 1.0, 0.3333, 0.2238], ["H", 0.3333, 1.0, 0.2445], ["H", 0.1667, 0.1667, 0.2445], ["H", 0.3333, 0.5, 0.2445], ["H", 0.5, 0.8333, 0.2445], ["H", 0.6667, 0.6667, 0.2445], ["H", 0.6667, 0.1667, 0.2445], ["H", 0.8333, 0.5, 0.2445], ["H", 0.0, 0.8333, 0.2445], ["H", 1.0, 0.3333, 0.2445], ["O", 0.5021, 0.9749, 0.7025], ["O", 0.453, 0.8692, 0.843], ["O", 0.6605, 0.1222, 0.6568], ["Nb", 0.2718, 0.0752, 0.6448], ["Ga", 0.6474, 0.3724, 0.776], ["Nb", 0.6356, 0.817, 0.8908], ["O", 0.2849, 0.1093, 0.6887], ["O", 0.9529, 0.5898, 0.6473], ["Nb", 0.31, 0.38, 0.633], ["O", 0.1635, 0.1958, 0.6462], ["O", 0.0555, 0.4725, 0.7504], ["O", 0.1544, 0.1962, 0.7633], ["Ga", 0.5037, 0.8359, 0.6193], ["Ga", 0.6859, 0.1638, 0.6222], ["O", 0.3796, 0.1835, 0.9646], ["O", 0.827, 0.9891, 0.7718], ["O", 0.4429, 0.4635, 0.6065], ["Nb", 0.9625, 0.3685, 0.715], ["O", 0.4775, 0.8155, 0.6559], ["O", 0.6832, 0.3192, 0.964], ["O", 0.6706, 0.4749, 0.662], ["O", 0.6873, 0.3782, 0.8115], ["O", 0.9731, 0.9896, 0.6049], ["O", 0.0299, 0.3945, 0.6787], ["Nb", 0.9829, 0.0407, 0.7453], ["O", 0.3405, 0.9548, 0.6524], ["O", 0.8618, 0.2925, 0.911], ["Ga", 0.2753, 0.0129, 0.9408], ["Ga", 0.7485, 0.0624, 0.6789], ["Ga", 0.9831, 0.6517, 0.6836], ["O", 0.7694, 0.6109, 0.6045], ["O", 0.7105, 0.2705, 0.7555], ["O", 0.9535, 0.2182, 0.747], ["O", 0.2702, 0.0397, 0.7945], ["O", 0.369, 0.7194, 0.9612], ["O", 0.4621, 0.7483, 0.9049], ["Nb", 0.8398, 0.0344, 0.9455], ["Nb", 0.509, 0.503, 0.744], ["Nb", 0.134, 0.6348, 0.6254], ["O", 0.421, 0.2784, 0.6498], ["O", 0.9191, 0.5078, 0.7083], ["O", 0.2924, 0.5624, 0.8375], ["Nb", 0.7984, 0.3192, 0.829], ["O", 0.4139, 0.3545, 0.7201], ["Ga", 0.1175, 0.4221, 0.8351], ["O", 0.8973, 0.7606, 0.6906], ["O", 0.7668, 0.9897, 0.8701], ["O", 0.3727, 0.4503, 0.6724], ["O", 0.6244, 0.0074, 0.7525], ["O", 0.61, 0.5678, 0.7049], ["O", 0.5802, 0.2647, 0.7015], ["O", 0.1167, 0.3668, 0.7993], ["O", 0.6695, 0.9753, 0.9188], ["Nb", 0.5166, 0.3748, 0.6841], ["O", 0.8039, 0.1962, 0.8046], ["O", 0.3621, 0.9328, 0.9222], ["O", 0.7099, 0.8901, 0.6936], ["Nb", 0.4745, 0.8741, 0.9386], ["O", 0.4553, 0.3172, 0.7718], ["O", 0.0277, 0.2772, 0.8603], ["O", 0.1937, 0.6607, 0.6636], ["O", 0.2912, 0.1082, 0.6072], ["O", 0.9965, 0.0546, 0.7074], ["O", 0.8475, 0.1905, 0.9629], ["O", 0.3484, 0.4963, 0.7614], ["Nb", 0.2976, 0.1311, 0.7653], ["O", 0.9408, 0.1034, 0.9123], ["Nb", 0.1146, 0.9645, 0.6974], ["Nb", 0.9876, 0.1327, 0.6251], ["O", 0.5205, 0.4815, 0.9638], ["O", 0.1508, 0.2999, 0.6042], ["O", 0.1334, 0.779, 0.6065], ["O", 0.7878, 0.1917, 0.7076], ["O", 0.1581, 0.8138, 0.6966], ["Nb", 0.4642, 0.728, 0.8321], ["Nb", 0.3498, 0.3103, 0.941], ["O", 0.7755, 0.4925, 0.9205], ["O", 0.7135, 0.7293, 0.9124], ["O", 0.7945, 0.6565, 0.9632], ["O", 0.2224, 0.3411, 0.9603], ["Nb", 0.2356, 0.5065, 0.683], ["O", 0.0901, 0.9463, 0.6575], ["O", 0.4173, 0.0852, 0.7432], ["O", 0.6784, 0.5294, 0.7578], ["O", 0.257, 0.1463, 0.9207], ["O", 0.7512, 0.2301, 0.8623], ["O", 0.1559, 0.8852, 0.9637], ["O", 0.5326, 0.0093, 0.6054], ["O", 0.0237, 0.4852, 0.6038], ["Nb", 0.6708, 0.5704, 0.9348], ["O", 0.2282, 0.4901, 0.6408], ["O", 0.5287, 0.011, 0.9652], ["O", 0.8843, 0.0734, 0.6555], ["O", 0.8663, 0.8394, 0.7399], ["O", 0.8486, 0.1705, 0.6058], ["Ga", 0.7738, 0.5036, 0.6307], ["O", 0.5922, 0.7182, 0.8577], ["Nb", 0.5822, 0.1312, 0.7269], ["Nb", 0.1508, 0.3844, 0.7634], ["Ga", 0.7892, 0.1473, 0.7694], ["O", 0.6433, 0.8189, 0.6059], ["O", 0.3261, 0.7021, 0.6055], ["Nb", 0.3636, 0.8361, 0.6801], ["O", 0.1382, 0.993, 0.7391], ["O", 0.4884, 0.4349, 0.9162], ["O", 0.5394, 0.7671, 0.7964], ["O", 0.5941, 0.7148, 0.7407], ["O", 0.1666, 0.3971, 0.7159], ["O", 0.7, 0.3296, 0.6096], ["O", 0.9774, 0.4668, 0.8316], ["Ga", 0.6346, 0.8522, 0.7664], ["Nb", 0.8331, 0.3798, 0.941], ["O", 0.9872, 0.494, 0.9614], ["Nb", 0.8753, 0.1732, 0.8827], ["Nb", 0.747, 0.7637, 0.7099], ["O", 0.3401, 0.675, 0.702], ["O", 0.9749, 0.0142, 0.9634], ["O", 0.683, 0.8697, 0.9628]]}, "structure_after_r2scan": {"lattice_angstrom": [[9.567, 5.524, 0.0], [-9.567, 5.524, 0.0], [0.0, 0.0, 49.288]], "sites_fractional": [["Ga", 0.9978, 0.4947, 0.5665], ["Ga", 0.1612, 0.8259, 0.57], ["Ga", 0.9956, 0.9951, 0.5677], ["Ga", 0.165, 0.3307, 0.5673], ["Ga", 0.3304, 0.6673, 0.5679], ["Ga", 0.3273, 0.159, 0.5708], ["Ga", 0.4993, 0.5, 0.5708], ["Ga", 0.6627, 0.8294, 0.5702], ["Ga", 0.4997, 0.999, 0.5681], ["Ga", 0.6695, 0.3358, 0.5715], ["Ga", 0.8251, 0.6598, 0.5705], ["Ga", 0.8326, 0.1641, 0.5675], ["N", 0.1631, 0.6636, 0.5551], ["N", 0.3289, 0.9943, 0.5571], ["N", 0.1652, 0.1623, 0.5559], ["N", 0.3317, 0.4996, 0.5564], ["N", 0.4977, 0.8324, 0.5555], ["N", 0.4977, 0.3291, 0.5588], ["N", 0.6615, 0.6638, 0.5561], ["N", 0.8292, 0.996, 0.5557], ["N", 0.6666, 0.1687, 0.5566], ["N", 0.8318, 0.4968, 0.5561], ["N", 0.9951, 0.8272, 0.5572], ["N", 0.9984, 0.3288, 0.5549], ["Ga", 0.1667, 0.6669, 0.516], ["Ga", 0.3324, 0.9991, 0.5171], ["Ga", 0.1669, 0.166, 0.5164], ["Ga", 0.3339, 0.5005, 0.5167], ["Ga", 0.5003, 0.8333, 0.5164], ["Ga", 0.4999, 0.3329, 0.5178], ["Ga", 0.6658, 0.6664, 0.5169], ["Ga", 0.8321, 0.9989, 0.5164], ["Ga", 0.6667, 0.1677, 0.5167], ["Ga", 0.8325, 0.4996, 0.5167], ["Ga", 0.999, 0.8317, 0.5171], ["Ga", 0.9999, 0.3328, 0.5157], ["N", 0.0, 0.5, 0.5036], ["N", 0.1667, 0.8333, 0.5036], ["N", 0.0, 0.0, 0.5036], ["N", 0.1667, 0.3333, 0.5036], ["N", 0.3333, 0.6667, 0.5036], ["N", 0.3333, 0.1667, 0.5036], ["N", 0.5, 0.5, 0.5036], ["N", 0.6667, 0.8333, 0.5036], ["N", 0.5, 0.0, 0.5036], ["N", 0.6667, 0.3333, 0.5036], ["N", 0.8333, 0.6667, 0.5036], ["N", 0.8333, 0.1667, 0.5036], ["Ga", 0.0, 0.5, 0.4639], ["Ga", 0.1667, 0.8333, 0.4639], ["Ga", 0.0, 0.0, 0.4639], ["Ga", 0.1667, 0.3333, 0.4639], ["Ga", 0.3333, 0.6667, 0.4639], ["Ga", 0.3333, 0.1667, 0.4639], ["Ga", 0.5, 0.5, 0.4639], ["Ga", 0.6667, 0.8333, 0.4639], ["Ga", 0.5, 0.0, 0.4639], ["Ga", 0.6667, 0.3333, 0.4639], ["Ga", 0.8333, 0.6667, 0.4639], ["Ga", 0.8333, 0.1667, 0.4639], ["N", 0.1667, 0.6667, 0.4509], ["N", 0.3333, 1.0, 0.4509], ["N", 0.1667, 0.1667, 0.4509], ["N", 0.3333, 0.5, 0.4509], ["N", 0.5, 0.8333, 0.4509], ["N", 0.5, 0.3333, 0.4509], ["N", 0.6667, 0.6667, 0.4509], ["N", 0.8333, 1.0, 0.4509], ["N", 0.6667, 0.1667, 0.4509], ["N", 0.8333, 0.5, 0.4509], ["N", 0.0, 0.8333, 0.4509], ["N", 1.0, 0.3333, 0.4509], ["Ga", 0.1667, 0.6667, 0.4112], ["Ga", 0.3333, 1.0, 0.4112], ["Ga", 0.1667, 0.1667, 0.4112], ["Ga", 0.3333, 0.5, 0.4112], ["Ga", 0.5, 0.8333, 0.4112], ["Ga", 0.5, 0.3333, 0.4112], ["Ga", 0.6667, 0.6667, 0.4112], ["Ga", 0.8333, 1.0, 0.4112], ["Ga", 0.6667, 0.1667, 0.4112], ["Ga", 0.8333, 0.5, 0.4112], ["Ga", 0.0, 0.8333, 0.4112], ["Ga", 1.0, 0.3333, 0.4112], ["N", 0.0, 0.5, 0.3982], ["N", 0.1667, 0.8333, 0.3982], ["N", 0.0, 0.0, 0.3982], ["N", 0.1667, 0.3333, 0.3982], ["N", 0.3333, 0.6667, 0.3982], ["N", 0.3333, 0.1667, 0.3982], ["N", 0.5, 0.5, 0.3982], ["N", 0.6667, 0.8333, 0.3982], ["N", 0.5, 0.0, 0.3982], ["N", 0.6667, 0.3333, 0.3982], ["N", 0.8333, 0.6667, 0.3982], ["N", 0.8333, 0.1667, 0.3982], ["Ga", 0.0, 0.5, 0.3585], ["Ga", 0.1667, 0.8333, 0.3585], ["Ga", 0.0, 0.0, 0.3585], ["Ga", 0.1667, 0.3333, 0.3585], ["Ga", 0.3333, 0.6667, 0.3585], ["Ga", 0.3333, 0.1667, 0.3585], ["Ga", 0.5, 0.5, 0.3585], ["Ga", 0.6667, 0.8333, 0.3585], ["Ga", 0.5, 0.0, 0.3585], ["Ga", 0.6667, 0.3333, 0.3585], ["Ga", 0.8333, 0.6667, 0.3585], ["Ga", 0.8333, 0.1667, 0.3585], ["N", 0.1667, 0.6667, 0.3455], ["N", 0.3333, 1.0, 0.3455], ["N", 0.1667, 0.1667, 0.3455], ["N", 0.3333, 0.5, 0.3455], ["N", 0.5, 0.8333, 0.3455], ["N", 0.5, 0.3333, 0.3455], ["N", 0.6667, 0.6667, 0.3455], ["N", 0.8333, 1.0, 0.3455], ["N", 0.6667, 0.1667, 0.3455], ["N", 0.8333, 0.5, 0.3455], ["N", 0.0, 0.8333, 0.3455], ["N", 1.0, 0.3333, 0.3455], ["H", 0.3333, 1.0, 0.3248], ["H", 0.1667, 0.1667, 0.3248], ["H", 0.3333, 0.5, 0.3248], ["H", 0.5, 0.8333, 0.3248], ["H", 0.6667, 0.6667, 0.3248], ["H", 0.6667, 0.1667, 0.3248], ["H", 0.8333, 0.5, 0.3248], ["H", 0.0, 0.8333, 0.3248], ["H", 1.0, 0.3333, 0.3248], ["Ga", 0.003, 0.5046, 0.9994], ["Ga", 0.1682, 0.841, 0.9985], ["Ga", 0.0013, 0.0005, 1.0], ["Ga", 0.175, 0.3364, 0.9979], ["Ga", 0.3393, 0.6752, 0.9983], ["Ga", 0.3401, 0.168, 0.0016], ["Ga", 0.5053, 0.503, 0.0007], ["Ga", 0.6693, 0.8388, 0.0002], ["Ga", 0.5058, 0.0038, 0.0017], ["Ga", 0.6675, 0.3338, 0.0014], ["Ga", 0.8318, 0.6692, 0.9998], ["Ga", 0.8369, 0.1726, 0.0015], ["N", 0.1694, 0.672, 0.0112], ["N", 0.3373, 0.0013, 0.0137], ["N", 0.1703, 0.1683, 0.0122], ["N", 0.3371, 0.5056, 0.0117], ["N", 0.5031, 0.8357, 0.0138], ["N", 0.5039, 0.3365, 0.0142], ["N", 0.6675, 0.6715, 0.0133], ["N", 0.8365, 0.0054, 0.0137], ["N", 0.6715, 0.1708, 0.0144], ["N", 0.8358, 0.5034, 0.0127], ["N", 0.9979, 0.8336, 0.0129], ["N", 0.0087, 0.3391, 0.0118], ["Ga", 0.1675, 0.668, 0.0516], ["Ga", 0.3335, 0.9996, 0.0528], ["Ga", 0.1667, 0.167, 0.0522], ["Ga", 0.3337, 0.5011, 0.0518], ["Ga", 0.5003, 0.8331, 0.0528], ["Ga", 0.5006, 0.3338, 0.0532], ["Ga", 0.6669, 0.6676, 0.0526], ["Ga", 0.8334, 0.0003, 0.0528], ["Ga", 0.6671, 0.1669, 0.0533], ["Ga", 0.8339, 0.5009, 0.0524], ["Ga", 0.9996, 0.8332, 0.0523], ["Ga", 0.002, 0.3345, 0.0521], ["N", 0.0, 0.5, 0.0657], ["N", 0.1667, 0.8333, 0.0657], ["N", 0.0, 0.0, 0.0657], ["N", 0.1667, 0.3333, 0.0657], ["N", 0.3333, 0.6667, 0.0657], ["N", 0.3333, 0.1667, 0.0657], ["N", 0.5, 0.5, 0.0657], ["N", 0.6667, 0.8333, 0.0657], ["N", 0.5, 0.0, 0.0657], ["N", 0.6667, 0.3333, 0.0657], ["N", 0.8333, 0.6667, 0.0657], ["N", 0.8333, 0.1667, 0.0657], ["Ga", 0.0, 0.5, 0.1054], ["Ga", 0.1667, 0.8333, 0.1054], ["Ga", 0.0, 0.0, 0.1054], ["Ga", 0.1667, 0.3333, 0.1054], ["Ga", 0.3333, 0.6667, 0.1054], ["Ga", 0.3333, 0.1667, 0.1054], ["Ga", 0.5, 0.5, 0.1054], ["Ga", 0.6667, 0.8333, 0.1054], ["Ga", 0.5, 0.0, 0.1054], ["Ga", 0.6667, 0.3333, 0.1054], ["Ga", 0.8333, 0.6667, 0.1054], ["Ga", 0.8333, 0.1667, 0.1054], ["N", 0.1667, 0.6667, 0.1184], ["N", 0.3333, 1.0, 0.1184], ["N", 0.1667, 0.1667, 0.1184], ["N", 0.3333, 0.5, 0.1184], ["N", 0.5, 0.8333, 0.1184], ["N", 0.5, 0.3333, 0.1184], ["N", 0.6667, 0.6667, 0.1184], ["N", 0.8333, 1.0, 0.1184], ["N", 0.6667, 0.1667, 0.1184], ["N", 0.8333, 0.5, 0.1184], ["N", 0.0, 0.8333, 0.1184], ["N", 1.0, 0.3333, 0.1184], ["Ga", 0.1667, 0.6667, 0.1581], ["Ga", 0.3333, 1.0, 0.1581], ["Ga", 0.1667, 0.1667, 0.1581], ["Ga", 0.3333, 0.5, 0.1581], ["Ga", 0.5, 0.8333, 0.1581], ["Ga", 0.5, 0.3333, 0.1581], ["Ga", 0.6667, 0.6667, 0.1581], ["Ga", 0.8333, 1.0, 0.1581], ["Ga", 0.6667, 0.1667, 0.1581], ["Ga", 0.8333, 0.5, 0.1581], ["Ga", 0.0, 0.8333, 0.1581], ["Ga", 1.0, 0.3333, 0.1581], ["N", 0.0, 0.5, 0.1711], ["N", 0.1667, 0.8333, 0.1711], ["N", 0.0, 0.0, 0.1711], ["N", 0.1667, 0.3333, 0.1711], ["N", 0.3333, 0.6667, 0.1711], ["N", 0.3333, 0.1667, 0.1711], ["N", 0.5, 0.5, 0.1711], ["N", 0.6667, 0.8333, 0.1711], ["N", 0.5, 0.0, 0.1711], ["N", 0.6667, 0.3333, 0.1711], ["N", 0.8333, 0.6667, 0.1711], ["N", 0.8333, 0.1667, 0.1711], ["Ga", 0.0, 0.5, 0.2108], ["Ga", 0.1667, 0.8333, 0.2108], ["Ga", 0.0, 0.0, 0.2108], ["Ga", 0.1667, 0.3333, 0.2108], ["Ga", 0.3333, 0.6667, 0.2108], ["Ga", 0.3333, 0.1667, 0.2108], ["Ga", 0.5, 0.5, 0.2108], ["Ga", 0.6667, 0.8333, 0.2108], ["Ga", 0.5, 0.0, 0.2108], ["Ga", 0.6667, 0.3333, 0.2108], ["Ga", 0.8333, 0.6667, 0.2108], ["Ga", 0.8333, 0.1667, 0.2108], ["N", 0.1667, 0.6667, 0.2238], ["N", 0.3333, 1.0, 0.2238], ["N", 0.1667, 0.1667, 0.2238], ["N", 0.3333, 0.5, 0.2238], ["N", 0.5, 0.8333, 0.2238], ["N", 0.5, 0.3333, 0.2238], ["N", 0.6667, 0.6667, 0.2238], ["N", 0.8333, 1.0, 0.2238], ["N", 0.6667, 0.1667, 0.2238], ["N", 0.8333, 0.5, 0.2238], ["N", 0.0, 0.8333, 0.2238], ["N", 1.0, 0.3333, 0.2238], ["H", 0.3333, 1.0, 0.2445], ["H", 0.1667, 0.1667, 0.2445], ["H", 0.3333, 0.5, 0.2445], ["H", 0.5, 0.8333, 0.2445], ["H", 0.6667, 0.6667, 0.2445], ["H", 0.6667, 0.1667, 0.2445], ["H", 0.8333, 0.5, 0.2445], ["H", 0.0, 0.8333, 0.2445], ["H", 1.0, 0.3333, 0.2445], ["O", 0.4944, 0.9731, 0.703], ["O", 0.4467, 0.8661, 0.8441], ["O", 0.6525, 0.1159, 0.6567], ["Nb", 0.265, 0.0787, 0.6451], ["Ga", 0.634, 0.3706, 0.7769], ["Nb", 0.6228, 0.8076, 0.8906], ["O", 0.2728, 0.1129, 0.689], ["O", 0.9448, 0.5885, 0.6464], ["Nb", 0.3042, 0.3845, 0.6331], ["O", 0.1585, 0.2014, 0.6467], ["O", 0.0412, 0.4677, 0.7504], ["O", 0.1422, 0.1962, 0.7635], ["Ga", 0.4967, 0.8337, 0.6195], ["Ga", 0.6796, 0.1613, 0.6222], ["O", 0.3727, 0.1796, 0.9644], ["O", 0.8156, 0.9864, 0.7717], ["O", 0.4374, 0.4674, 0.6068], ["Nb", 0.9543, 0.3678, 0.7146], ["O", 0.4574, 0.8078, 0.6558], ["O", 0.6788, 0.3153, 0.9642], ["O", 0.6643, 0.4764, 0.6619], ["O", 0.6665, 0.3668, 0.8125], ["O", 0.9719, 0.9927, 0.6053], ["O", 0.0218, 0.3867, 0.6783], ["Nb", 0.9709, 0.0396, 0.7456], ["O", 0.3335, 0.9597, 0.6536], ["O", 0.8498, 0.2817, 0.911], ["Ga", 0.2669, 0.0093, 0.9407], ["Ga", 0.7429, 0.0604, 0.6792], ["Ga", 0.9885, 0.6561, 0.6824], ["O", 0.7569, 0.6053, 0.604], ["O", 0.6973, 0.2695, 0.7557], ["O", 0.9415, 0.2151, 0.7471], ["O", 0.2576, 0.042, 0.7941], ["O", 0.364, 0.7163, 0.9616], ["O", 0.4507, 0.7401, 0.9053], ["Nb", 0.833, 0.0288, 0.9452], ["Nb", 0.5007, 0.5057, 0.7446], ["Nb", 0.1308, 0.6314, 0.6255], ["O", 0.4124, 0.2826, 0.6501], ["O", 0.9208, 0.5124, 0.7074], ["O", 0.2749, 0.5624, 0.8379], ["Nb", 0.7804, 0.3096, 0.8296], ["O", 0.4071, 0.3578, 0.7203], ["Ga", 0.1002, 0.4209, 0.8355], ["O", 0.8971, 0.7617, 0.6908], ["O", 0.7527, 0.9792, 0.8698], ["O", 0.3677, 0.4574, 0.6726], ["O", 0.6135, 0.0072, 0.7528], ["O", 0.6091, 0.568, 0.7055], ["O", 0.5707, 0.2658, 0.7015], ["O", 0.1045, 0.371, 0.7992], ["O", 0.6586, 0.9662, 0.9187], ["Nb", 0.511, 0.3797, 0.6843], ["O", 0.7932, 0.1924, 0.8048], ["O", 0.3541, 0.9294, 0.9222], ["O", 0.7007, 0.8869, 0.6934], ["Nb", 0.4656, 0.8694, 0.9384], ["O", 0.4436, 0.3178, 0.772], ["O", 0.0109, 0.2698, 0.8594], ["O", 0.1727, 0.6585, 0.6653], ["O", 0.2875, 0.1128, 0.6076], ["O", 0.9811, 0.0511, 0.7077], ["O", 0.8397, 0.1841, 0.9628], ["O", 0.3393, 0.4952, 0.7621], ["Nb", 0.287, 0.1327, 0.7648], ["O", 0.9284, 0.0936, 0.9115], ["Nb", 0.104, 0.9657, 0.6974], ["Nb", 0.9825, 0.1345, 0.6253], ["O", 0.516, 0.4755, 0.9639], ["O", 0.1459, 0.3039, 0.6046], ["O", 0.1353, 0.7796, 0.6071], ["O", 0.7779, 0.1909, 0.7075], ["O", 0.1584, 0.8223, 0.6974], ["Nb", 0.451, 0.7228, 0.832], ["Nb", 0.3441, 0.3079, 0.9408], ["O", 0.7714, 0.4878, 0.9209], ["O", 0.7037, 0.7231, 0.9123], ["O", 0.7893, 0.6535, 0.9631], ["O", 0.2189, 0.3391, 0.9608], ["Nb", 0.2269, 0.5073, 0.6834], ["O", 0.083, 0.9489, 0.6574], ["O", 0.4082, 0.0867, 0.7431], ["O", 0.6676, 0.5306, 0.7594], ["O", 0.2477, 0.1431, 0.9211], ["O", 0.7326, 0.2171, 0.8625], ["O", 0.151, 0.8806, 0.9639], ["O", 0.526, 0.0072, 0.6056], ["O", 0.0151, 0.485, 0.6041], ["Nb", 0.6657, 0.5653, 0.9348], ["O", 0.2213, 0.4963, 0.6412], ["O", 0.5223, 0.0063, 0.9651], ["O", 0.8807, 0.0751, 0.6559], ["O", 0.8554, 0.8361, 0.7402], ["O", 0.8431, 0.1705, 0.606], ["Ga", 0.7666, 0.5028, 0.6306], ["O", 0.5741, 0.7063, 0.8575], ["Nb", 0.5737, 0.1328, 0.7269], ["Nb", 0.1406, 0.3838, 0.7635], ["Ga", 0.7782, 0.1465, 0.7695], ["O", 0.6392, 0.8201, 0.6065], ["O", 0.3217, 0.6977, 0.6052], ["Nb", 0.3532, 0.838, 0.6809], ["O", 0.1253, 0.9924, 0.7393], ["O", 0.485, 0.4311, 0.9162], ["O", 0.5277, 0.7644, 0.7963], ["O", 0.5849, 0.7148, 0.7402], ["O", 0.1588, 0.3985, 0.7163], ["O", 0.6931, 0.3271, 0.61], ["O", 0.9568, 0.4609, 0.8329], ["Ga", 0.6218, 0.8502, 0.7662], ["Nb", 0.8274, 0.3729, 0.9411], ["O", 0.9812, 0.4869, 0.9615], ["Nb", 0.8604, 0.1634, 0.8822], ["Nb", 0.7439, 0.7639, 0.7095], ["O", 0.3258, 0.6749, 0.7028], ["O", 0.9693, 0.013, 0.9635], ["O", 0.6782, 0.8658, 0.963]]}, "definitions": "The barrier for holes is the channel's valence edge less the insulator's, and that for electrons is the insulator's conduction edge less the channel's. By our own rule, the glass's valence edge passes over one filled level for every 20 anions, which in oxides usually puts it 0.2 to 0.7 eV under the highest, and with nitrogen can put it further. Its conduction edge passes over up to as many empty levels that are spread over fewer than ten atoms.", "run_times": ["r²SCAN and HSE06 on the channel's crystal (4 atoms): 11 s on 16 vCPUs (Intel Xeon).", "melt, quench and vibrations of the glass with PET-MAD, 6 runs (96 atoms): 2,056 to 3,158 s each on 4 vCPUs (AMD EPYC).", "r²SCAN relaxation of the glass in the DFT code, 6 runs (96 atoms): 209 to 588 s each on 16 vCPUs (AMD EPYC, Intel Xeon).", "levels of the glass in the DFT code, once with HSE06 and twice with dielectric-dependent PBE0, 6 runs (96 atoms): 271 to 577 s each on 16 vCPUs (AMD EPYC, Intel Xeon).", "melt and quench of the insulator on the channel with PET-MAD, 10 runs (286 atoms): 802 to 1,728 s each on 16 vCPUs (AMD EPYC, Intel Xeon).", "r²SCAN relaxation of the stack in the DFT code, 10 runs (376 atoms): 570 to 1,506 s each on 16 vCPUs (Intel Xeon)."]}